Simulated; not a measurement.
{"formula": "MnPO4·H2O", "space_group": "C2/c", "property": "refractive index and optical absorption", "method": {"name": "r²SCAN+U by independent particles, moved to HSE06's gap, without excitons, local fields, phonons or spin–orbit coupling", "program": "dft", "known_error": "We have no test on magnets, and in our tests on 54 other crystals with direct gaps over 1.2 eV, it missed the refractive index measured below the gap by 3% on average."}, "notes": ["In a magnet one shift for all transitions is crude, and those within an ion's own shell, which colour many such crystals, are missing.", "The onsets share the error of HSE06's gap. In our tests on 44 magnetic insulators of 3d metals, HSE06 missed the measured gap, mostly an edge of absorption, by 0.7 eV on average, and was usually too wide.", "The remaining notes are on the crystal's structure and ground state.", "In our tests on oxides, the gap in r²SCAN with a U missed measured ones by 0.5 eV on average, and was about as often too wide as too narrow.", "r²SCAN+U can choose the wrong magnetic order, or give one to a crystal that really has none."], "structure": {"cell": {"a": 6.864, "b": 7.574, "c": 7.396, "beta": 112.02}, "sites": [["Mn", "4c", 0.25, 0.25, 0], ["H", "8f", 0.088, 0.0238, 0.7033], ["P", "4e", 0, 0.4226, 0.25], ["O", "4e", 0, 0.8999, 0.25], ["O", "8f", 0.0368, 0.306, 0.0969], ["O", "8f", 0.1971, 0.461, 0.8452]], "relaxed_in": "r²SCAN+U (U = 1.7 eV on Mn)", "starting_structure": "a measured one from the Crystallography Open Database"}, "values": {"refractive_index_at_long_wavelengths": 1.75, "electronic_permittivity": 3.07, "refractive_index_at_589_nm": 1.79, "refractive_index_at_589_nm_by_polarisation": {"at 55° from c": 1.68, "along b": 1.81, "at 33° from a": 1.87}, "birefringence_at_long_wavelengths": 0.166, "birefringence_at_589_nm": 0.184, "abbe_number": 27, "onset_of_direct_absorption_at_1_per_μm_eV": 3.93, "onset_above_band_gap_eV": 0.1, "onset_of_direct_absorption_at_10_per_μm_eV": 4.61, "direct_absorption_at_589_nm_per_μm": 0, "efficiency_of_an_ideal_solar_cell_0.5_μm_thick_by_direct_absorption_percent": 0.1}, "ground_state": {"method": "r²SCAN+U", "program": "dft", "energy_above_hull_meV_per_atom": 0, "magnetic_order": "antiferromagnetic"}, "notes_on_the_results": {"notes": ["Every transition is moved up by 1.66 eV, which makes the least direct gap 3.84 eV, as in HSE06. That is also its band gap, to within 0.02 eV.", "The transition across r²SCAN+U's least direct gap is forbidden or nearly so: its Kane energy 2|p|²/m is under 0.01 eV. The first transition at that point whose mean Kane energy is 1 eV or more lies 1.15 eV higher.", "The polarisations' onsets lie close together: their spread, from where one reaches 1 per μm to where all do, is 0.06 eV.", "Up to 11 eV, the mean ε₂, smoothed, has 6 peaks, of which the lowest in energy and the most prominent are 0.36 at 4.1 eV, 3.8 at 5.0 eV, 2.0 at 7.5 eV and 1.6 at 9.9 eV."]}, "run_times": {"this_property": ["HSE06 single point with band energies (36 atoms, 3×3×3 k-mesh, bands at 8 k-points, spin-polarised): 69 s on 16 vCPUs (AMD EPYC).", "r²SCAN+U single point with independent-particle optics, 2 runs (36 atoms, 120 k-points, spin-polarised): 38 s (1 k-point for the optics, 67 empty bands) and 21 min (107 empty bands) on 16 vCPUs (AMD EPYC).", "Together these used 6.0 vCPU-hours."]}}